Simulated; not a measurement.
{"formula": "C14H14AgClN4O6", "space_group": "C2/c", "property": "orbital make-up of the electronic states", "method": {"name": "r²SCAN+rVV10, with Löwdin's projections of the states", "program": "our DFT code", "known_error": "In our tests on 61 crystals, our DFT code and VASP agreed within 0.05 eV on a centre and 1 point on a share nine times in ten, but another choice of orbitals often changes a share by 10 to 60% of itself, and typically moves a centre by 0.1 eV, or by 0.3 for an early metal's d and 0.7 for a metal's p."}, "notes": ["Our DFT code projects the states on free atoms' orbitals, made orthogonal by Löwdin's method, and our own script averages over energy, so counts and shares are approximate.", "A shell's centre is the mean energy of the middle 80% of its filled states, over all its element's atoms, and its marks are the means around their 10% and 90% points. Its count includes its share of the bonds, so a formally empty shell has one too.", "Energies are from the valence-band top, and states are counted down to −12 eV. A shell may have gaps between its marks, so its centre is a mean and needn't be a level. Weight in a distant band can pull a mark far out, and the centre too.", "The shares of the highest filled and the lowest empty state are means over any states that are degenerate with them. Those within 0.3 eV can differ, since a flatter band nearby can outweigh that state.", "The rest of the states lies in shells that aren't named, such as most elements' outer s, or in no orbital, as between the atoms. Most metals' empty p shells aren't projected on, so their neighbours' counts and shares take in part of that weight.", "The remaining notes are on the crystal's structure and ground state.", "r²SCAN+rVV10 puts Cu's and Ag's filled d levels too high, so such a compound's gap is typically 0.6 to 1.1 eV too narrow, and can close."], "caution": "Some of these results are doubtful; see the notes after them.", "structure": {"cell": {"a": 23.24, "b": 5.054, "c": 13.561, "beta": 108.56}, "sites": [["Ag", "4a", 0, 0, 0], ["C", "8f", 0.0779, 0.4927, 0.4951], ["C", "8f", 0.1074, 0.2929, 0.6563], ["C", "8f", 0.1212, 0.31, 0.0299], ["C", "8f", 0.1514, 0.4848, 0.6975], ["C", "8f", 0.158, 0.3115, 0.1329], ["C", "8f", 0.1913, 0.4513, 0.807], ["C", "8f", 0.2395, 0.1661, 0.5379], ["O", "8f", 0.0335, 0.2573, 0.1997], ["O", "8f", 0.0423, 0.0727, 0.8272], ["O", "8f", 0.2015, 0.2267, 0.8453], ["N", "8f", 0.0709, 0.2976, 0.5576], ["N", "8f", 0.2164, 0.3285, 0.3585], ["H", "8f", 0.0481, 0.4889, 0.4153], ["H", "8f", 0.101, 0.1333, 0.705], ["H", "8f", 0.1255, 0.1607, 0.9755], ["H", "8f", 0.1921, 0.1601, 0.1617], ["H", "8f", 0.196, 0.2426, 0.5407], ["H", "8f", 0.2031, 0.1464, 0.3275], ["H", "8f", 0.2334, 0.0386, 0.0117], ["Cl", "4e", 0, 0.0922, 0.25]], "relaxed_in": "r²SCAN+rVV10", "starting_structure": "a measured one from the Crystallography Open Database"}, "values": {"filled_shells": {"Ag 4d": {"electrons_per_atom": 9.8, "centre_eV": -1.89, "lower_mark_eV": -3.4, "upper_mark_eV": -0.6}, "C 2p": {"electrons_per_atom": 2.7, "centre_eV": -5.78, "lower_mark_eV": -10.3, "upper_mark_eV": -2.1}, "O 2p": {"electrons_per_atom": 4.7, "centre_eV": -3.73, "lower_mark_eV": -8.1, "upper_mark_eV": -1.3}, "N 2p": {"electrons_per_atom": 3.6, "centre_eV": -5.41, "lower_mark_eV": -10.4, "upper_mark_eV": -1.5}, "H 1s": {"electrons_per_atom": 0.7, "centre_eV": -6.56, "lower_mark_eV": -10.9, "upper_mark_eV": -3.4}, "Cl 3p": {"electrons_per_atom": 1.4, "centre_eV": -8.39, "lower_mark_eV": -8.5, "upper_mark_eV": -6.5}}, "shares_within_0.3_eV_of_the_valence_band_top_percent": {"Ag 4d": 51, "N 2p": 17, "C 2p": 9, "O 2p": 5, "H 1s": 2, "the rest": 17}, "shares_within_0.3_eV_of_the_conduction_band_bottom_percent": {"C 2p": 70, "N 2p": 19, "O 2p": 4, "H 1s": 1, "Ag 4d": 1, "the rest": 5}, "shares_of_the_highest_filled_state_percent": {"Ag 4d": 51, "N 2p": 17, "C 2p": 9, "O 2p": 5, "H 1s": 1, "the rest": 17}, "shares_of_the_lowest_empty_state_percent": {"C 2p": 68, "N 2p": 23, "O 2p": 3, "the rest": 6}}, "ground_state": {"method": "r²SCAN+rVV10", "program": "our DFT code", "energy_above_hull_meV_per_atom": 424, "magnetic_order": "none"}, "notes_on_the_results": {"notes": ["What a shell has below the lowest energy that is counted, as in the 2s bands of N, O and F, is left out, so its count can be short. That limit may run through a band here, so the marks and centres of C 2p, N 2p and H 1s may depend on it.", "The remaining notes are on the crystal's structure and ground state.", "Its volume ends 6% smaller than in the measured structure from which it began. The calculation leaves out thermal and zero-point expansion."]}, "run_times": {"this_property": ["Our DFT code, r²SCAN+rVV10 single point with density of states (80 atoms, 75 k-points, 605-point k-mesh for the density of states): 7.2 min on 16 vCPUs (AMD EPYC)."]}}